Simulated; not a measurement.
{"formula": "Er2CuGe6", "space_group": "Amm2", "property": "Bader charges", "method": {"name": "r²SCAN, with Bader's analysis of the density", "program": "our DFT code", "known_error": "In our tests on ten compounds of lanthanides with 4f in the core, our DFT code's charge on the lanthanide was 0.03 to 0.08 e higher than VASP's, and no other element's differed by more."}, "notes": ["Sites are numbered by element in the order of the structure's list, and are given only where an element's atoms differ by 0.05 e or more.", "A Bader charge is not an oxidation state: in a salt it's usually smaller, and in an alloy it also counts how the atoms share the space.", "Our own script averages the atoms' charges, and gives any maximum of the density on a bond between two like atoms of a non-metal or metalloid to those atoms.", "Electrons between the atoms, as in an electride, count as an atom's unless the density has a maximum there.", "The remaining notes are on the crystal's structure and ground state.", "Er is calculated as trivalent, with its 4f electrons held in the core, so their moment and levels are left out. Its PAW file is pslibrary's, regenerated with an added f projector that was set by agreement with VASP."], "values": {"mean_charges_e": {"Er": 1.57, "Cu": -0.4, "Ge": -0.46}, "charges_of_unlike_sites_e": {"Er1": 1.6, "Er2": 1.53, "Ge1": -0.21, "Ge2": -0.27, "Ge3": -0.18, "Ge4": -0.27, "Ge5": -0.96, "Ge6": -0.84}, "mean_basin_volumes_Å3": {"Er": 16.1, "Cu": 13.9, "Ge": 20.8}}, "structure": {"cell": {"a": 4.056, "b": 3.985, "c": 21.166}, "sites": [["Er", "2a", 0, 0, 0], ["Er", "2a", 0, 0, 0.3351], ["Cu", "2b", 0.5, 0, 0.5557], ["Ge", "2a", 0, 0, 0.6158], ["Ge", "2a", 0, 0, 0.7321], ["Ge", "2b", 0.5, 0, 0.1165], ["Ge", "2b", 0.5, 0, 0.2332], ["Ge", "2b", 0.5, 0, 0.4473], ["Ge", "2b", 0.5, 0, 0.8752]], "relaxed_in": "r²SCAN", "starting_structure": "a calculated one from the Materials Project"}, "ground_state": {"method": "r²SCAN", "program": "our DFT code", "energy_above_hull_meV_per_atom": 69, "magnetic_order_without_4f_moments": "none"}, "run_times": {"this_property": ["Our DFT code, r²SCAN single point with Bader charges (9 atoms, 560 k-points): 46 s on 4 vCPUs (AMD EPYC)."]}}